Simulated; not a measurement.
{"formula": "Nb3AsTe3", "space_group": "P6_3/m", "property": "phonon spectrum", "method": {"name": "harmonic phonons by finite displacements in r²SCAN", "program": "The DFT code for the forces and phonopy 4.13 for the interpolation, with our own scripts for the force constants and sums", "known_error": "In our tests on crystals that r²SCAN makes metals without moments, the entropy at 298 K was typically 2% from the measured one and at worst 13% too low (13 crystals), the highest optical frequency at Γ, without any longitudinal shift, typically 4% and at worst 14% (14), and the zone's boundary wasn't tested."}, "notes": ["The force constants are from frozen waves at 4 distinct wavevectors, on a superlattice that is at least 7 Å across.", "The electrons are smeared by 0.15 eV, which weakens any anomaly that comes from the Fermi surface.", "On a superlattice under 10 Å across the displacements may be off by 5% or more, since it has few of the long waves on which they rest.", "The sums over the modes are given whether or not the crystal survives to each temperature, and leave out anharmonicity, thermal expansion and the electrons' part.", "The k-points can move a metal's low modes far: in our tests a denser mesh raised one by half in one metal, and made a large imaginary one real in another.", "An instability that the Fermi surface causes between the calculated wavevectors could be missed, as could a weak one to a uniform strain.", "The Debye temperature is that of a Debye spectrum with the same mean frequency, and can lie far from the usual one, which rests on the sound waves.", "The dispersion's lines are in the reciprocal axes of the conventional cell, and run from Γ up to the wave that doubles the primitive cell. A point with * is interpolated, which is least sure for the lowest branches, and can make a real mode imaginary. On a superlattice under 10 Å across, a low mode with * can be off by half or more, as one was in our test of HfVGe.", "The values leave out spin–orbit coupling."], "structure": {"cell": {"a": 10.495, "c": 3.581}, "sites": [["Nb", "6h", 0.5043, 0.1256, 0.25], ["As", "2c", "1/3", "2/3", 0.25], ["Te", "6h", 0.3305, 0.2788, 0.25]], "relaxed_in": "r²SCAN", "starting_structure": "a calculated one from the Materials Project"}, "values": {"has_imaginary_modes": false, "highest_frequency_cm-1": 261, "optical_frequencies_at_gamma_cm-1": [56, 83, 83, 90, 90, 91, 91, 94, 96, 96, 96, 101, 101, 107, 134, 137, 148, 152, 152, 180, 180, 180, 182, 182, 184, 184, 208, 210, 210, 216, 216, 227, 240, 240, 241, 241, 246, 246, 247], "frequencies_at_zone_boundary_cm-1": {"M": [29, 44, 52, 61, 63, 70, 77, 83, 88, 91, 93, 96, 100, 102, 102, 103, 113, 123, 142, 145, 155, 157, 162, 179, 180, 181, 184, 185, 194, 200, 211, 212, 214, 218, 233, 234, 237, 242, 245, 246, 246, 247], "L": [80, 80, 83, 83, 86, 86, 103, 103, 106, 106, 113, 113, 129, 129, 132, 132, 137, 137, 159, 159, 163, 163, 173, 173, 178, 178, 180, 180, 189, 189, 213, 213, 214, 214, 229, 229, 230, 230, 231, 231, 261, 261], "A": [81, 81, 81, 81, 98, 98, 98, 98, 99, 99, 118, 118, 124, 124, 135, 135, 135, 135, 163, 163, 163, 163, 170, 170, 179, 179, 179, 179, 187, 187, 213, 213, 213, 213, 230, 230, 230, 230, 231, 231, 260, 260]}, "dispersion_cm-1": {"(ζ, 0, 0)": {"ζ = 0": [0, 0, 0, 56, 83, 83, 90, 90, 91, 91, 94, 96, 96, 96, 101, 101, 107, 134, 137, 148, 152, 152, 179, 180, 180, 182, 182, 184, 184, 208, 210, 210, 216, 216, 227, 240, 240, 241, 241, 246, 246, 247], "ζ = 1/4*": [20, 26, 37, 52, 77, 80, 83, 85, 86, 91, 93, 96, 98, 102, 102, 102, 111, 129, 139, 147, 153, 154, 169, 180, 181, 181, 184, 185, 189, 205, 211, 211, 215, 217, 229, 237, 238, 242, 243, 246, 247, 247], "ζ = 1/2": [29, 44, 52, 61, 63, 70, 77, 83, 88, 91, 93, 96, 100, 102, 102, 103, 113, 123, 142, 145, 155, 157, 162, 179, 180, 181, 184, 185, 194, 200, 211, 212, 214, 218, 233, 234, 237, 242, 245, 246, 246, 247]}, "(ζ, ζ, 0)": {"ζ = 0": [0, 0, 0, 56, 83, 83, 90, 90, 91, 91, 94, 96, 96, 96, 101, 101, 107, 134, 137, 148, 152, 152, 179, 180, 180, 182, 182, 184, 184, 208, 210, 210, 216, 216, 227, 240, 240, 241, 241, 246, 246, 247], "ζ = 1/3*": [44, 44, 54, 54, 58, 68, 79, 87, 87, 90, 96, 96, 98, 98, 101, 104, 118, 118, 144, 144, 156, 159, 159, 179, 181, 181, 181, 186, 197, 197, 212, 213, 213, 218, 234, 235, 235, 243, 245, 245, 247, 247], "ζ = 1/2": [29, 44, 52, 61, 63, 70, 77, 83, 88, 91, 93, 96, 100, 102, 102, 103, 113, 123, 142, 145, 155, 157, 162, 179, 180, 181, 184, 185, 194, 200, 211, 212, 214, 218, 233, 234, 237, 242, 245, 246, 246, 247]}, "(0, 0, ζ)": {"ζ = 0": [0, 0, 0, 56, 83, 83, 90, 90, 91, 91, 94, 96, 96, 96, 101, 101, 107, 134, 137, 148, 152, 152, 179, 180, 180, 182, 182, 184, 184, 208, 210, 210, 216, 216, 227, 240, 240, 241, 241, 246, 246, 247], "ζ = 1/4*": [65, 65, 73, 79, 84, 84, 91, 91, 104, 104, 104, 112, 116, 116, 118, 118, 119, 122, 148, 148, 161, 161, 166, 168, 173, 182, 182, 192, 192, 192, 212, 212, 216, 216, 227, 233, 233, 234, 235, 235, 253, 259], "ζ = 1/2": [81, 81, 81, 81, 98, 98, 98, 98, 99, 99, 118, 118, 124, 124, 135, 135, 135, 135, 163, 163, 163, 163, 170, 170, 179, 179, 179, 179, 187, 187, 213, 213, 213, 213, 230, 230, 230, 230, 231, 231, 260, 260]}}, "density_of_states": {"bin_width_cm-1": 20, "percent_of_modes": [0, 1, 2, 5, 13, 14, 7, 8, 9, 12, 10, 12, 5, 1]}, "mean_frequency_cm-1": 157, "mean_frequency_by_element_cm-1": {"Nb": 172, "As": 197, "Te": 128}, "debye_temperature_of_the_mean_frequency_K": 300, "widest_gap_cm-1": 8, "branch_groups": [{"branches": 34, "range_cm-1": [0, 218], "kinetic_energy_percent": {"Te": 49, "Nb": 39, "As": 12}}, {"branches": 8, "range_cm-1": [226, 261], "kinetic_energy_percent": {"Nb": 59, "As": 25, "Te": 16}}], "zero_point_energy_meV_per_atom": 29.1, "vibrational_free_energy_meV_per_atom": {"50 K": 29, "100 K": 25, "200 K": 5, "298 K": -26, "600 K": -164, "1000 K": -407}, "vibrational_entropy_J_per_K_mol_atoms": {"50 K": 3.5, "100 K": 11.9, "200 K": 25.6, "298 K": 34.8, "600 K": 51.7, "1000 K": 64.3}, "isochoric_heat_capacity_J_per_K_mol_atoms": {"50 K": 7.6, "100 K": 16.5, "200 K": 22.2, "298 K": 23.6, "600 K": 24.6, "1000 K": 24.8}, "isochoric_specific_heat_at_298_K_J_per_g_K": 0.225, "mean_on_site_force_constant_N_per_m": {"Nb": 180, "As": 183, "Te": 141}, "rms_displacement_along_one_axis_at_298_K_Å": {"Nb": 0.072, "As": 0.067, "Te": 0.077}, "rms_displacement_along_one_axis_at_0_K_Å": {"Nb": 0.036, "As": 0.036, "Te": 0.035}, "rms_displacement_by_axis_at_298_K_Å": {"Nb": {"c": 0.073, "perpendicular to c": 0.072}, "As": {"c": 0.06, "perpendicular to c": 0.071}, "Te": {"c": 0.073, "perpendicular to c": 0.079}}}, "ground_state": {"method": "r²SCAN", "program": "dft", "energy_above_hull_meV_per_atom": 0, "magnetic_order": "none"}, "notes_on_the_results": {"notes": ["The zone's boundary is listed only where a wave doubles the cell. The softest mode there has 56% of its kinetic energy on Te and 36% on Nb, and moves the atoms mostly perpendicular to c."]}, "run_times": {"this_property": ["r²SCAN single point (14 atoms, 144 k-points): 47 s on 4 vCPUs (Intel Xeon).", "r²SCAN single point, 39 runs: from 22 s (14 atoms, 144 k-points) to 4.1 min (28 atoms, 72 k-points) on 16 vCPUs, summing to 53 min.", "phonopy, phonon spectrum and thermal properties from given force constants (14 atoms): 3 s on 4 vCPUs (Intel Xeon).", "phonopy, phonon density of states from given force constants (14 atoms): 2 s on 4 vCPUs (Intel Xeon).", "phonopy, phonon dispersion from given force constants (14 atoms): 3 s on 4 vCPUs (Intel Xeon).", "Together these used 14 vCPU-hours."]}}